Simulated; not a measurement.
{"formula": "K2Li14Pb3O14", "space_group": "Immm", "property": "electric field gradients and quadrupole couplings", "method": {"name": "r²SCAN", "program": "dft", "known_error": "In our tests on 74 crystals, 83 quadrupole couplings of various elements lay typically 10% from the measured ones, and within 25% four times in five, though small ones can be far off."}, "notes": ["The gradients are for atoms at rest. Vzz is the tensor's principal value of largest size. A coupling is the size of eQVzz/h, for the isotope's tabulated quadrupole moment Q (Stone, IAEA, INDC(NDS)-0833, 2021). A site's number counts its element's sites in the structure's order.", "Spin–orbit coupling is left out, which can move the gradients at and beside Pb. In our tests it moved some heavy elements' by next to nothing, and Bi's in Bi₂Se₃ by over half.", "We haven't compared a gradient at Pb1 and Pb2 with measurement, so the known error doesn't cover it.", "The remaining notes are on the crystal's structure and ground state.", "The gap in r²SCAN is typically 20 to 30% too narrow, by our tests."], "caution": "Some of these results are doubtful; see the notes after them.", "structure": {"cell": {"a": 7.247, "b": 7.946, "c": 12.783}, "sites": [["K", "4e", 0.2548, 0, 0], ["Li", "4g", 0, 0.3422, 0], ["Li", "8l", 0, 0.3553, 0.2699], ["Li", "16o", 0.2271, 0.3432, 0.1341], ["Pb", "2c", 0.5, 0.5, 0], ["Pb", "4i", 0, 0, 0.2277], ["O", "4f", 0.2044, 0.5, 0], ["O", "8l", 0, 0.1873, 0.3728], ["O", "8l", 0, 0.2162, 0.127], ["O", "8m", 0.292, 0, 0.2494]], "relaxed_in": "r²SCAN", "starting_structure": "a calculated one from the Materials Project"}, "values": {"sites": {"K": {"Vzz_1e21_V_per_m2": -1.3, "asymmetry": 0.63, "isotope": "39K", "quadrupole_coupling_size_MHz": 1.9, "highest_NQR_line_MHz": 1.01}, "Li1": {"Vzz_1e21_V_per_m2": 0.08, "asymmetry": 0.87, "Vzz_axis": "along a", "isotope": "7Li", "quadrupole_coupling_size_MHz": 0.077, "highest_NQR_line_MHz": 0.043}, "Li2": {"Vzz_1e21_V_per_m2": 0.173, "asymmetry": 0.09, "Vzz_axis": "at 88° to its shortest bond (to O)", "isotope": "7Li", "quadrupole_coupling_size_MHz": 0.167, "highest_NQR_line_MHz": 0.084}, "Li3": {"Vzz_1e21_V_per_m2": 0.159, "asymmetry": 1.0, "isotope": "7Li", "quadrupole_coupling_size_MHz": 0.154, "highest_NQR_line_MHz": 0.089}, "Pb1": {"Vzz_1e21_V_per_m2": -13.6, "asymmetry": 0.93}, "Pb2": {"Vzz_1e21_V_per_m2": -17.5, "asymmetry": 0.96}, "O1": {"Vzz_1e21_V_per_m2": 6.88, "asymmetry": 0.08, "isotope": "17O", "quadrupole_coupling_size_MHz": 4.26, "highest_NQR_line_MHz": 1.28}, "O2": {"Vzz_1e21_V_per_m2": -5.38, "asymmetry": 0.77, "isotope": "17O", "quadrupole_coupling_size_MHz": 3.33, "highest_NQR_line_MHz": 0.915}, "O3": {"Vzz_1e21_V_per_m2": 7.69, "asymmetry": 0.08, "isotope": "17O", "quadrupole_coupling_size_MHz": 4.76, "highest_NQR_line_MHz": 1.43}, "O4": {"Vzz_1e21_V_per_m2": 8.86, "asymmetry": 0.04, "isotope": "17O", "quadrupole_coupling_size_MHz": 5.48, "highest_NQR_line_MHz": 1.64}}}, "ground_state": {"method": "r²SCAN", "program": "dft", "energy_above_hull_meV_per_atom": 0, "magnetic_order": "none"}, "notes_on_the_results": {"notes": ["Where the asymmetry is near 1, Vzz's sign and axis say little."]}, "run_times": {"this_property": ["r²SCAN single point with electric field gradients (33 atoms, 5×5×5 k-mesh): 11 s on 16 vCPUs (AMD EPYC)."]}}